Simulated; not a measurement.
{"subject": "a clean grain boundary", "material": "Ru (hcp)", "boundary": "(41-54) twin boundary", "method": "Plane-wave PAW DFT in our DFT code, at 0 K, without vibrations or spin–orbit coupling. The cell is a periodic bicrystal of 108 atoms, with two equivalent boundaries about 13 Å apart. r²SCAN relaxed its atoms (to 0.01 eV/Å, from a shaken start in place of the program's test for saddles) and its third vector, with the other two held at r²SCAN's bulk lattice. The boundary's energy is the bicrystal's excess over the perfect crystal, on the same k-points in the plane. The work of separation is the energy to part one boundary into two faces in the same repeat, so it has no plastic work and no larger reconstruction. The faces are as the cut leaves them, and may keep part of the boundary. r²SCAN relaxed the faces on a coarser mesh, and their energy is on the bicrystal's. The values in PBEsol and RPBE are single points on r²SCAN's structures, scaled evenly to each method's own bulk volume. The bicrystal's mesh has 60 k-points, a Gaussian smearing of 0.15 eV is extrapolated to none, and the smooth cutoff's middle is 450 eV in r²SCAN, 450 eV in PBEsol and 450 eV in RPBE. The search for lower electronic states was on for these energies.", "search": "Potentials only proposed the structures. 664 trials, many with annealing, varied the grains' slide and the boundary's number of atoms, in repeats of up to 2 coincidence cells. Most ran on the learned potential NEP89, and the learned potential PET-MAD ranked the best. The first two searches, which were independent, ended on the same energy. r²SCAN relaxed 4 candidates, and this is the lowest that ended soundly, or the simplest within 0.003 J/m² plus 0.7% of it. The cut is the weakest that the potential found among 97 flat and wavy ones, with the two weakest compared in r²SCAN.", "lab_check": "This sort missed its lab check, of clean boundaries in metals. The median of three of our higher-energy boundaries stood for a polycrystal. The energies were measured hot, and ours are at 0 K. Works of separation are unchecked.", "our_tests": "These are of samples from all our crystals. Of 62 boundaries searched again, about three times as long and from other seeds, 4 fell by 3 to 5% in energy and no other by over 1%. In 30, grains 1.7 times as thick changed the energy by 1.3% on average (at most 6.5%), and the excess volume by 0.03 Å (10% of its mean). Relaxing 13 again, with no symmetry and the program's own tolerances and test for saddles, left 12 within 0.5%, while one grain of the other transformed. On six, VASP's r²SCAN was within 3% of our DFT code's in the work of separation, and in the energy within 4%, or 0.003 J/m² for a twin of 0.02.", "geometry": {"relation": "The upper grain is the lower one turned by 180° about the boundary's normal.", "disorientation_deg": 55, "lower_grain's_directions": {"x": "[2-1-1-3]"}, "r²SCAN_lattice_constants_A": [2.704, 2.704, 4.262], "in_series": ["twins by 180° about the boundary's normal"]}, "boundary_energy_J_m2": {"r²SCAN": 2.171, "PBEsol": 2.309, "RPBE": 1.978}, "work_of_separation_J_m2": {"r²SCAN": 4.6, "PBEsol": 4.91, "RPBE": 3.8}, "agreement": "The methods agree on the sign of the boundary's energy, and span 15% of r²SCAN's value. The methods agree on the sign of the work of separation, and span 24% of r²SCAN's value.", "r²SCAN_form": {"about": "A bond joins atoms within 3.24 Å. An atom is disturbed if its nearest shells, of twelve or more atoms, lie, as a root mean square, over a tenth of the shortest bond from their places in either grain. A hole's radius is the distance from its middle to the nearest nucleus. Counts are for one boundary.", "excess_volume_A3_per_A2": 0.29, "repeat_in_coincidence_cells": 1, "repeat's_area_A2": 58.6, "the_boundary's_plane_is": "no mirror or glide plane", "disturbed_atoms_per_nm2": 30.7, "net_bonds_missing_per_nm2": 18.8, "bonds_cut_in_separation_per_nm2": 39.3, "shortest_distances_A": {"bicrystal": {"Ru–Ru": 2.32}, "bulk": {"Ru–Ru": 2.64}}, "roomiest_hole's_radius_A": {"bicrystal": 2.13, "bulk": 1.89}}, "r²SCAN_sites": {"about": "The 12 most disturbed of the boundary's unlike sites, and then the bulk's.", "columns": ["element", "height_over_the_boundary_A", "in_each_repeat", "bonds", "shortest_bond_A", "mean_bond_A", "voronoi_volume_A3", "bader_charge_e"], "rows": [["Ru", 0.11, 1, 10, 2.51, 2.57, 13.0, -0.03], ["Ru", -1.05, 1, 10, 2.32, 2.67, 14.4, -0.05], ["Ru", 0.25, 1, 12, 2.65, 2.88, 16.9, 0.0], ["Ru", -1.08, 1, 10, 2.41, 2.64, 14.2, -0.01], ["Ru", 1.33, 1, 10, 2.41, 2.62, 13.9, -0.01], ["Ru", 1.26, 1, 10, 2.32, 2.63, 13.8, -0.01], ["Ru", 0.1, 1, 10, 2.48, 2.55, 12.7, 0.01], ["Ru", 1.66, 1, 11, 2.53, 2.7, 14.8, 0.01], ["Ru", -1.42, 1, 11, 2.55, 2.71, 15.0, 0.02], ["Ru", 0.1, 1, 11, 2.64, 2.71, 14.7, -0.04], ["Ru", 0.45, 1, 11, 2.64, 2.8, 16.0, 0.02], ["Ru", 0.11, 1, 13, 2.61, 2.74, 14.1, -0.03], ["Ru", "bulk", null, 12, 2.64, 2.67, 13.5, 0.0]]}, "r²SCAN_other_forms": [{"repeat_in_coincidence_cells": 1, "boundary_energy_J_m2": 2.189, "excess_volume_A3_per_A2": 0.29}, {"repeat_in_coincidence_cells": 2, "boundary_energy_J_m2": 2.264, "excess_volume_A3_per_A2": 0.31}], "r²SCAN_structure": {"about": "The relaxed bicrystal, in Cartesian Å. One boundary lies at z = 12.73, and the other at about 0.", "cell": [[5.048, 0.0, 0.0], [0.702, 11.605, 0.0], [0.0, 0.0, 25.465]], "atoms": ["Ru 0.21 1.12 0.10", "Ru 1.56 10.10 0.10", "Ru 4.09 10.79 0.11", "Ru 4.88 8.28 0.11", "Ru 4.47 3.83 0.25", "Ru 2.73 1.85 0.45", "Ru 1.95 4.39 1.26", "Ru 3.77 6.26 1.33", "Ru 1.29 6.91 1.66", "Ru 3.04 8.89 1.75", "Ru 2.32 11.51 2.06", "Ru 5.55 9.51 2.27", "Ru 0.89 2.38 2.43", "Ru 4.12 0.48 2.46", "Ru 3.43 3.01 2.87", "Ru 5.21 4.97 3.02", "Ru 4.50 7.50 3.54", "Ru 2.68 5.58 3.56", "Ru 3.73 10.11 3.97", "Ru 1.97 8.14 3.99", "Ru 2.35 1.07 4.35", "Ru 1.22 10.76 4.42", "Ru 4.87 1.68 4.82", "Ru 1.63 3.59 4.83", "Ru 4.16 4.22 5.31", "Ru 0.88 6.17 5.34", "Ru 5.21 8.76 5.81", "Ru 3.41 6.82 5.82", "Ru 4.49 11.32 6.27", "Ru 2.68 9.38 6.27", "Ru 3.08 2.26 6.68", "Ru 1.26 0.33 6.69", "Ru 2.34 4.82 7.14", "Ru 0.55 2.88 7.14", "Ru 4.88 5.47 7.62", "Ru 1.61 7.43 7.66", "Ru 0.88 9.96 8.12", "Ru 4.12 8.04 8.12", "Ru 4.54 0.87 8.54", "Ru 3.40 10.56 8.60", "Ru 3.78 3.50 8.98", "Ru 2.02 1.53 8.98", "Ru 3.07 6.06 9.41", "Ru 1.26 4.14 9.43", "Ru 0.53 6.66 9.92", "Ru 2.32 8.61 10.04", "Ru 4.88 9.27 10.47", "Ru 1.62 11.15 10.48", "Ru 0.21 2.12 10.69", "Ru 3.43 0.10 10.89", "Ru 2.71 2.74 11.21", "Ru 4.45 4.75 11.32", "Ru 1.96 5.41 11.66", "Ru 3.81 7.30 11.68", "Ru 5.54 10.49 12.83", "Ru 4.19 1.50 12.84", "Ru 1.66 0.81 12.84", "Ru 0.87 3.32 12.85", "Ru 1.28 7.77 12.98", "Ru 3.02 9.75 13.18", "Ru 3.80 7.21 14.00", "Ru 1.98 5.35 14.06", "Ru 4.46 4.70 14.39", "Ru 2.71 2.72 14.48", "Ru 3.42 0.10 14.79", "Ru 0.20 2.10 15.00", "Ru 4.86 9.23 15.16", "Ru 1.63 11.13 15.19", "Ru 2.32 8.59 15.60", "Ru 0.54 6.64 15.75", "Ru 1.25 4.11 16.27", "Ru 3.07 6.03 16.30", "Ru 2.02 1.49 16.70", "Ru 3.78 3.47 16.72", "Ru 3.40 10.53 17.08", "Ru 4.53 0.85 17.16", "Ru 0.88 9.93 17.55", "Ru 4.12 8.02 17.56", "Ru 1.59 7.39 18.04", "Ru 4.87 5.44 18.07", "Ru 0.54 2.85 18.55", "Ru 2.34 4.79 18.56", "Ru 1.26 0.29 19.00", "Ru 3.07 2.22 19.01", "Ru 2.67 9.35 19.41", "Ru 4.49 11.28 19.42", "Ru 3.40 6.79 19.87", "Ru 5.20 8.73 19.88", "Ru 0.87 6.13 20.35", "Ru 4.14 4.18 20.40", "Ru 4.87 1.64 20.85", "Ru 1.63 3.56 20.86", "Ru 1.21 10.73 21.28", "Ru 2.35 1.04 21.33", "Ru 1.97 8.10 21.71", "Ru 3.73 10.08 21.72", "Ru 2.68 5.54 22.14", "Ru 4.49 7.46 22.17", "Ru 5.22 4.95 22.66", "Ru 3.43 3.00 22.77", "Ru 0.87 2.33 23.21", "Ru 4.13 0.45 23.21", "Ru 5.54 9.48 23.42", "Ru 2.32 11.51 23.62", "Ru 3.04 8.87 23.94", "Ru 1.30 6.86 24.05", "Ru 3.79 6.20 24.39", "Ru 1.94 4.30 24.41"]}, "notes_on_the_results": {"doubts": ["In r²SCAN the cleaved cell is spin-polarised."]}, "run_times": ["search for the boundary's low forms, on the learned potential NEP89 (in LAMMPS) and the learned potential PET-MAD, 2 runs: 422 to 477 s each on 16 vCPUs (AMD EPYC).", "r²SCAN relaxation of the bulk, in our DFT code (2 atoms): 21 s on 16 vCPUs (AMD EPYC).", "r²SCAN relaxation of one form of the boundary, with single points of it and of the perfect crystal, in our DFT code, 3 runs (104 to 108 atoms): 874 to 1,224 s each on 16 vCPUs (AMD EPYC).", "r²SCAN relaxation of one form of the boundary, with single points of it and of the perfect crystal, in our DFT code (206 atoms): 779 s on 32 vCPUs (AMD EPYC).", "r²SCAN single points of the bicrystal and the perfect crystal, in our DFT code, 3 runs (104 to 206 atoms): 899 to 4,685 s each on 32 vCPUs (AMD EPYC).", "search for the weakest cut, on the learned potential PET-MAD (108 atoms): 143 s on 16 vCPUs (AMD EPYC).", "r²SCAN relaxation and single point of the cleaved cell, in our DFT code, 2 runs (108 atoms): 2,717 to 2,730 s each on 32 vCPUs (AMD EPYC, Intel Xeon).", "PBEsol relaxation of the bulk, in our DFT code (2 atoms): 17 s on 16 vCPUs (AMD EPYC).", "PBEsol single points of the bicrystal and the perfect crystal, in our DFT code, in which at least one calculation stopped for want of memory: 869 s on 16 vCPUs (AMD EPYC).", "PBEsol single points of the bicrystal and the perfect crystal, in our DFT code (108 atoms): 576 s on 32 vCPUs (AMD EPYC).", "PBEsol single point of the cleaved cell, in our DFT code (108 atoms): 610 s on 32 vCPUs (AMD EPYC).", "RPBE relaxation of the bulk, in our DFT code (2 atoms): 17 s on 16 vCPUs (AMD EPYC).", "RPBE single points of the bicrystal and the perfect crystal, in our DFT code (108 atoms): 1,127 s on 16 vCPUs (AMD EPYC).", "RPBE single point of the cleaved cell, in our DFT code (108 atoms): 709 s on 32 vCPUs (AMD EPYC)."]}